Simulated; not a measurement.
{"property": "XPS core-level shifts at a defect", "host": "wurtzite BeO", "formula": "BeO", "space_group": "P6_3mc", "defect": "a vacancy of O next to a vacancy of O", "symbol": "v_O–v_O(-2)", "charge": -2, "series": ["Core-level shifts of the host's atoms around native defects in wurtzite BeO"], "method": "Every value is calculated by DFT, and not measured, in the plane-wave PAW program VASP 6.6.1. The cell has 224 sites, on a lattice from r²SCAN in our DFT code, with one mean-value k-point, a cutoff of 410 eV and the PAW files Be_GW and O. The start is the lowest state of this charge in an earlier search of many sites, shapes and spins, in r²SCAN and HSE06. Its relaxation is in the meta-GGA r²SCAN, as a closed shell. That state's bonds, charges and core levels are used to choose at most three atoms, within 5.5 Å of the defect. On that structure, r²SCAN, the screened hybrid HSE06 and the GGA PBEsol give each one's binding energy as the difference of two total energies (ΔSCF), without and with a whole core hole. Its electron leaves the cell, the valence electrons relax, and the atoms and the other core electrons are held. The hole has no spin, and there is no spin–orbit coupling. Such an energy holds a constant of the PAW file, so only its shift is given, from a reference in the same supercell. Our own code aligns each cell with the perfect one by its far atoms' core levels, and takes out the potential of a charged defect's images, as Kumagai and Oba's point charges (Phys. Rev. B 89, 195205) in the crystal's calculated static permittivity. Bader charges are from critic2, with the smooth valence density summed in the whole density's basins, so they can differ from all-electron ones. The warm-ups start from neutral atoms' density, which in a charged cell draws a harmless warning from VASP's mixer (BRMIX).", "definitions": "A positive shift is to a higher binding energy. It's that between two peaks of one sample, with one Fermi level, in the limit of few defects. A defect that moves the Fermi level also moves all the peaks together, which isn't counted. A charged defect's own potential is counted, with no screening by free carriers or by a nearby defect of the other sign. The initial-state part is from the Kohn–Sham core level in the ground state, and the screening part is the rest, which is negative where the electrons screen the hole better than at the reference. The final state is the one that an SCF with a closed shell reached, and there are no satellites, widths or intensities. Few atoms lie beside a dilute defect, so a shift doesn't show that its peak could be seen. A small v is a vacancy.", "lab_check": "This method missed its lab check, whose mark was a mean miss of 25%. On 36 shifts of a host's atom with one or two known bonds changed, r²SCAN's mean miss was 0.63 eV, or 56% of the measured shifts' mean size (59% in HSE06 and 52% in PBEsol). Of the 34 that were measured at 0.3 eV or more, it gave 33 the right sign and 1 almost no shift, but it gave the smaller shift of Si–H in silicon the wrong sign. All are lines of O, C, Si, Ge or As, so no metal's line was checked, and none was measured at a lone defect in a bulk crystal. They are of the same bond at a surface, at an interface or in a film, where its strain, screening and charge differ. Our shift was too large in 13 of the 14 where our defect was charged (mostly O–H), and too small in 15 of the 22 where it was neutral. On 6 shifts between two forms of a guest, mostly in heavily doped or implanted samples, r²SCAN's mean miss was 2.55 eV (89%), with every sign right. Most of that miss is from two shifts in SiO₂ between forms of opposite charge, which it made about 2.5 times too large.", "known_error": "In our tests in r²SCAN, a cell about twice as large moved 35 shifts at 16 charged defects by a mean 0.02 eV (1.5% of their mean size) and at most 0.08, and 12 shifts at 6 neutral ones by a mean 0.04 eV (6%) and at most 0.15, at a deep defect in silicon. A cutoff of 600 eV with harder PAW files for the light elements moved 20 shifts by a mean 0.01 eV (0.7%). Like atoms' core levels in the perfect cells differ by up to 0.04 eV, and mostly by under 0.01, so a shift of under 0.1 eV means little. Searching 61 defects again, with three times the random moves, found a lower state at 7 of their 183 stable charges (4%).", "notes": ["In r²SCAN 2.64 electrons lie in Bader basins with no nucleus, in the vacancy or in bonds, and no atom's charge counts them.", "For Be 1s, r²SCAN's initial-state shifts are rough, and so are its screening parts. The whole shifts aren't affected."], "lines": [{"line": "Be 1s", "atom": "Be1", "which": "the Be whose bonds the defect changes most, or one of several such, which is on or near a site of its own, 1.2 Å from the nearest part of the defect", "neighbours_in_r²SCAN": "2 O at 1.76 Å and 4 Be at 2.10 to 2.26 Å", "Bader_charge_in_r²SCAN_e": 1.39, "against": "the line of Be in the perfect crystal", "shift_eV": {"r²SCAN": -3.81, "HSE06": -3.7, "PBEsol": -3.47}, "agreement_between_methods": "The three methods agree on the sign. They span 0.34 eV, or 9% of their mean size.", "alignment_and_images_included_in_r²SCAN_eV": -1.01, "reference_sites_in_r²SCAN": [{"neighbours": "4 O at 1.64 to 1.65 Å", "Bader_charge_e": 1.72}]}, {"line": "O 1s", "atom": "O19", "which": "the O whose bonds the defect changes most, or one of several such, which is on or near a site of its own, 2.9 Å from the nearest part of the defect", "neighbours_in_r²SCAN": "3 Be at 1.55 Å", "Bader_charge_in_r²SCAN_e": -1.72, "against": "the line of O in the perfect crystal", "shift_eV": {"r²SCAN": -2.57, "HSE06": -2.6, "PBEsol": -2.52}, "agreement_between_methods": "The three methods agree on the sign. They span 0.08 eV, or 3% of their mean size.", "parts_in_r²SCAN_eV": {"screening": -0.21}, "alignment_and_images_included_in_r²SCAN_eV": -0.96, "reference_sites_in_r²SCAN": [{"neighbours": "4 Be at 1.64 to 1.65 Å", "Bader_charge_e": -1.72}]}], "structure_in_r²SCAN": {"shape": "A 4-fold site of O is empty. A 4-fold site of O is empty. The two empty sites are 2.68 Å apart. Of the host's other atoms, these have drawn together: Be–Be from 2.69 to 2.26 Å, Be–Be from 2.69 to 2.26 Å, Be–Be from 2.68 to 2.10 Å, Be–Be from 2.68 to 2.16 Å and Be–Be from 2.68 to 2.16 Å. Of the host's other atoms, these have drawn apart: O–Be from 1.65 to 2.41 Å and Be–O from 1.65 to 2.43 Å.", "largest_force_eV_per_Å": 0.03, "triplet_above_the_closed_shell_at_this_structure_and_k_point_eV": 1.12, "nearest_and_most_shifted_atoms": {"columns": "atom, x, y and z (Å from the defect's middle), Bader charge (e), and initial-state shift (eV; Be 1s and O 1s) from its own site in the perfect crystal, or for one of the defect's own atoms from its reference", "rows": ["Be2 0.000 -0.473 1.077 +1.48 -2.13", "Be3 1.236 -1.442 -0.566 +1.67 -0.75", "Be4 -1.235 -1.442 -0.565 +1.67 -0.75", "Be5 -1.266 1.513 1.637 +1.63 -1.01", "Be6 1.267 1.514 1.638 +1.63 -1.01", "Be7 0.000 -0.751 -2.748 +0.60 -1.73", "Be8 0.001 0.703 3.190 +1.67 -1.79", "O9 -1.328 -3.076 -1.093 -1.74 -0.95", "O10 1.328 -3.075 -1.094 -1.74 -0.95", "O11 -1.331 3.077 1.076 -1.74 -0.82", "O12 1.332 3.077 1.076 -1.74 -0.81", "O13 -2.663 0.777 1.091 -1.74 -0.94", "O14 2.664 0.779 1.091 -1.74 -0.93", "O15 -1.340 1.525 -1.151 -1.74 -1.15", "O16 1.340 1.526 -1.151 -1.74 -1.15", "O17 1.364 -1.549 1.102 -1.76 -1.41", "O18 -1.363 -1.550 1.102 -1.76 -1.42", "O20 0.000 0.785 5.615 -1.70 -2.17"]}, "primitive_cell_Å": ["2.6907 0.0000 0.0000", "-1.3454 2.3303 0.0000", "0.0000 0.0000 4.3706"], "supercell_matrix": [[-3, -5, 1], [-5, -3, -1], [4, 1, -2]], "nearest_image_Å": 12.5}, "run_times": ["r²SCAN relaxation in VASP, with core levels and a triplet's single point (222 atoms): 538 s on 16 vCPUs (AMD EPYC).", "r²SCAN relaxation of the perfect cell in VASP, with core levels (224 atoms): 248 s on 16 vCPUs (AMD EPYC).", "r²SCAN single point in VASP, and its Bader charges in critic2, 2 runs (222 to 224 atoms): 223 to 473 s each on 16 vCPUs (AMD EPYC).", "r²SCAN single points without a core hole and with each, in VASP, from a semilocal warm-up, 3 runs (222 to 224 atoms): 391 to 428 s each on 16 vCPUs (AMD EPYC, Intel Xeon).", "HSE06 single point without a core hole, in VASP, from a semilocal warm-up, 2 runs (222 to 224 atoms): 876 to 1,067 s each on 16 vCPUs (AMD EPYC, Intel Xeon).", "HSE06 single point with a core hole, in VASP, from a semilocal warm-up, 4 runs (222 to 224 atoms): 675 to 1,081 s each on 16 vCPUs (AMD EPYC).", "PBEsol single points without a core hole and with each, in VASP, from a semilocal warm-up, 3 runs (222 to 224 atoms): 211 to 329 s each on 16 vCPUs (AMD EPYC, Intel Xeon).", "PBEsol single point without a core hole, in VASP, from a semilocal warm-up (224 atoms): 63 s on 16 vCPUs (AMD EPYC)."]}